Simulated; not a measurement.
{"formula": "BaIn2O4", "space_group": "P2_1/c", "property": "vacancy", "of": {"defect": "O vacancy", "site": ["O", "4e", 0.2833, 0.2025, 0.8168], "charge": 0}, "method": {"name": "r²SCAN supercell, relaxed in a fixed cell", "program": "dft", "known_error": "In 25 pure metals the vacancy's energy was 0.3 eV from the measured one on average and up to 1.1 eV off, and O's in twelve oxides 0.8 eV and up to 1.9; no alloy or metallic compound was checked, and of magnetic compounds only two oxides, whose O vacancies were 0.3 and 0.9 eV too high."}, "notes": ["It is in a supercell of 112 atoms that repeats every 11.7 Å.", "In the compound the chemical potential of O is at most its element's, and wherever it is lower, the vacancy costs less by as much.", "Only the neutral defect was calculated, though in a crystal with a gap a charged one may cost less.", "An element's sites are numbered in the order in which the structure lists them.", "The remaining notes are on the crystal's structure and ground state.", "The gap of an oxide of Zn, Cd, In or tetravalent Sn in r²SCAN is often half the real one."], "caution": "The crystal's structure or ground state is in some doubt; see the notes after the results.", "structure": {"cell": {"a": 10.424, "b": 5.847, "c": 14.478, "beta": 110.06}, "sites": [["Ba", "4e", 0.0799, 0.2438, 0.4384], ["Ba", "4e", 0.2461, 0.7436, 0.3092], ["In", "4e", 0.0821, 0.2433, 0.1864], ["In", "4e", 0.2729, 0.7496, 0.5701], ["In", "4e", 0.3784, 0.2457, 0.6929], ["In", "4e", 0.4445, 0.2462, 0.4462], ["O", "4e", 0.0089, 0.0175, 0.2677], ["O", "4e", 0.0914, 0.6948, 0.4463], ["O", "4e", 0.1881, 0.0419, 0.6149], ["O", "4e", 0.2155, 0.5069, 0.6543], ["O", "4e", 0.2833, 0.2025, 0.8168], ["O", "4e", 0.367, 0.5755, 0.9803], ["O", "4e", 0.419, 0.0523, 0.065], ["O", "4e", 0.4614, 0.5958, 0.1917]], "relaxed_in": "r²SCAN", "starting_structure": "a calculated one from the Materials Project"}, "values": {"formation_energy_with_its_atom_put_in_its_element_eV": 3.64, "the_same_with_no_atom_moved_eV": 4.32, "element_as": "O₂ molecules", "change_of_net_moment_muB": 0.0}, "ground_state": {"method": "r²SCAN", "program": "dft", "energy_above_hull_meV_per_atom": 20, "magnetic_order": "none"}, "notes_on_the_results": {"notes": ["Of the sites that DFT relaxed, the cheapest is O5.", "Relaxing moves the nearest atoms: 3 In by between 0.22 Å inwards and 0.30 Å outwards.", "The crystal's gap in r²SCAN is 1.86 eV, and the vacancy leaves 2.0 electrons in it, about 1.0 eV above the valence band.", "A learned potential (PET-OMat) gave DFT its first guesses, and found no other low minimum by pushing the atoms around this vacancy. From the undistorted crystal, DFT reached the same energy. Also relaxed: O7, 0.33 eV higher (its largest move is In's 0.48 Å and its highest filled level lies about 0.7 eV above the valence band); O8, 0.33 eV higher (its largest move is O's 0.22 Å and its highest filled level lies about 1.1 eV above the valence band); O6, 0.34 eV higher (its largest move is O's 0.41 Å and its highest filled level lies about 0.9 eV above the valence band); O4, 0.47 eV higher; O1, 0.53 eV higher; O3, 0.53 eV higher; O2, 0.59 eV higher.", "The remaining notes are on the crystal's structure and ground state.", "The crystal lies 20 meV per atom above another structure of this formula, one from OQMD in space group P2_1/m."]}, "run_times": {"this_property": ["The learned potential PET-OMat, relaxations of a supercell with a vacancy (111 atoms, 8 defect positions): 4.5 min on 16 vCPUs (Intel Xeon).", "r²SCAN relaxation in a fixed cell, 20 runs (4 k-points): from 53 s (111 atoms, 8 steps) to 2.5 min (111 atoms, 12 steps) on 16 vCPUs (AMD EPYC), summing to 27 min.", "r²SCAN single point, 48 runs: from 25 s (56 atoms, 30 k-points) to 2.0 min (111 atoms, 15 k-points) on 16 vCPUs (AMD EPYC), summing to 45 min.", "r²SCAN single point (56 atoms, 8 k-points): 46 s on 4 vCPUs (AMD EPYC).", "Together these used 20 vCPU-hours.", "Its runs, timed or not, include those on the perfect crystal, but not any shared ones behind its element's energy."]}}